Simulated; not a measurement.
{"formula": "Rb3Pa2UAs6", "space_group": "C2/m", "property": "magnetic ground state among collinear orders", "method": {"name": "r²SCAN+rVV10", "program": "dft", "known_error": "On compounds of Ce, Yb and the actinides in our tests, it told rightly whether a magnet has a net moment or is an antiferromagnet in 29 of 41, and gave moments to 30 of 43 that have no magnetic order. Its competing phases and elements may have used any of our builds. Put on one zero, their energies agreed within 0.13 meV per atom in nine of ten, but about one magnetic run in fifty ended in another state."}, "notes": ["The moments are spins alone, and a site's is that within a sphere whose radius is about 0.4 of its atom's shortest bond.", "A label such as As1 counts that element's sites, in the structure's order.", "The values with spin–orbit coupling rest on a further run, with no atom moved and the spins started along c. All the others leave it out. A small change in an actinide's spin doesn't show that the coupling matters little.", "Few compounds of Pa have been made, so a missing competing phase is likelier than usual.", "A partly filled 5f shell has several states in r²SCAN, and a calculation can end in one that is up to 0.1 eV per atom above the lowest, with another gap and another ranking of the magnetic orders.", "The moments on uranium are the spins alone, without the orbital moment, which opposes the spin and is usually as large or larger. The real moments on uranium, and their order, may be quite different, or they may vanish."], "caution": "Some of these results are doubtful; see the notes after them.", "structure": {"cell": {"a": 7.387, "b": 12.795, "c": 8.244, "beta": 107.38}, "sites": [["Rb", "2a", 0, 0, 0], ["Rb", "4g", 0, 0.3332, 0], ["Pa", "4h", 0, 0.1667, 0.5], ["U", "2d", 0, 0.5, 0.5], ["As", "4i", 0.2285, 0, 0.6809], ["As", "8j", 0.2262, 0.3341, 0.6809]], "relaxed_in": "r²SCAN+rVV10", "starting_structure": "a calculated one from the Alexandria database"}, "values": {"magnetic_order": "ferromagnetic", "kind_of_order_is_decided_in_this_method": false, "net_moment_μB_per_formula_unit": 1.0, "magnetisation_T": 0.031, "site_moments_μB": {"Pa": -0.09, "U": 1.57, "As1": -0.05, "As2": -0.05}, "with_spin_orbit": {"sizes_of_spin_moments_μB": {"U": 1.4}, "net_spin_moment_μB_per_formula_unit": 0.94}, "without_it_on_the_same_k_points": {"sizes_of_spin_moments_μB": {"U": 1.57}, "net_spin_moment_μB_per_formula_unit": 1.0}, "list_of_orders": [{"order": "spins opposed in none of the U–U pairs at 7.39 Å and all at 8.24 Å", "energy_meV_per_magnetic_atom": -0.3}, {"order": "parallel spins", "energy_meV_per_magnetic_atom": 0}, {"order": "spins opposed in 2/3 of the U–U pairs at 7.39 Å and none at 8.24 Å", "energy_meV_per_magnetic_atom": 0.9}, {"order": "spins opposed in 2/3 of the U–U pairs at 7.39 Å and all at 8.24 Å", "energy_meV_per_magnetic_atom": 1.2}]}, "ground_state": {"method": "r²SCAN+rVV10", "program": "dft", "energy_above_hull_meV_per_atom": 17}, "notes_on_the_results": {"notes": ["By their coarse meshes of k-points, the list's energies can be several meV off.", "The magnetic order is undecided, since the lowest states are too close to rank with confidence. One of them has opposed spins and no net moment, and the values are for another. The spins lie 7.4 Å or more apart and hardly couple, so they would be paramagnetic at all but the lowest temperatures.", "No state is clearly lower than this one, of those found from seven collinear starts. The list's distances and energies, per U, are from rougher runs with fewer k-points, on the structure relaxed from parallel spins. With the full k-points, and relaxed only where that promised a gain, the best other state lies 0.2 meV per U lower. That is so slight that parallel spins are shown by convention. In the rougher runs, an opposed order at +1.4 meV per U has a gap in r²SCAN+rVV10 that is 0.06 eV wider than parallel spins'. The list leaves out the state without moments, which lies at +695.", "At its size, the gap in r²SCAN+rVV10 is typically 20 to 40% too narrow, by our tests, and can be under half the real one."]}}